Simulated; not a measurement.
{"formula": "Ag3Ni3PtO8", "space_group": "C2/m", "property": "orbital make-up of the electronic states", "method": {"name": "r²SCAN+U (U = 2.4 eV on Ni), with Löwdin's projections of the states", "program": "our DFT code", "known_error": "In our tests on eleven compounds of Cr to Ni, VASP's U, which acts on other orbitals than our DFT code's, gave the d states 1 to 9 points more of the valence edge, in one made the lowest empty state another band's, and moved the d states' centre up by up to 0.4 eV and the anion's p down by up to 0.6 in the five where those were compared, while another choice of orbitals often changes a share by 10 to 60% of itself."}, "notes": ["Our DFT code projects the states on free atoms' orbitals, made orthogonal by Löwdin's method, and our own script averages over energy, so counts and shares are approximate.", "A shell's centre is the mean energy of the middle 80% of its filled states, over all its element's atoms, and its marks are the means around their 10% and 90% points. Its count includes its share of the bonds, so a formally empty shell has one too.", "What a shell has below the lowest energy that is counted, as in the 2s bands of N, O and F, is left out, so its count can be short.", "Energies are from the Fermi level, and states are counted down to −12 eV. A shell may have gaps between its marks, so its centre is a mean and needn't be a level. Weight in a distant band can pull a mark far out, and the centre too.", "The U lowers the filled states of the shell that it acts on and raises the empty ones, so these figures depend on its size.", "Densities of states are of both spins, and are converged to about 5%, except beside narrow peaks and in dips. Those at the Fermi level are averaged over about 0.1 eV, so beside a steep edge they take in its tail.", "The rest of the states lies in shells that aren't named, such as most elements' outer s, or in no orbital, as between the atoms. Most metals' empty p shells aren't projected on, so their neighbours' counts and shares take in part of that weight.", "These states are calculated without spin–orbit coupling, which would split Pt 5d.", "The remaining notes are on the crystal's structure and ground state.", "r²SCAN+U can choose the wrong magnetic order, or give one to a crystal that really has none."], "caution": "The crystal's structure or ground state is in some doubt; see the notes after the results.", "structure": {"cell": {"a": 10.403, "b": 5.886, "c": 7.26, "beta": 122.01}, "sites": [["Ag", "2a", 0, 0, 0], ["Ag", "4e", 0.25, 0.25, 0], ["Ni", "2c", 0, 0, 0.5], ["Ni", "4f", 0.25, 0.25, 0.5], ["Pt", "2d", 0, 0.5, 0.5], ["O", "4i", 0.1113, 0, 0.3429], ["O", "4i", 0.3882, 0, 0.6524], ["O", "8j", 0.1429, 0.2487, 0.67]], "relaxed_in": "r²SCAN+U (U = 2.4 eV on Ni)", "starting_structure": "a calculated one from the Alexandria database"}, "values": {"filled_shells": {"Ag 4d": {"electrons_per_atom": 9.7, "centre_eV": -3.37, "lower_mark_eV": -5.1, "upper_mark_eV": -1.9}, "Ni 3d": {"electrons_per_atom": 8.1, "centre_eV": -3.37, "lower_mark_eV": -6.0, "upper_mark_eV": -1.5}, "Pt 5d": {"electrons_per_atom": 7.5, "centre_eV": -4.11, "lower_mark_eV": -7.1, "upper_mark_eV": -0.8}, "O 2p": {"electrons_per_atom": 5.0, "centre_eV": -3.92, "lower_mark_eV": -6.7, "upper_mark_eV": -1.1}}, "states_at_the_fermi_level_per_eV_per_atom": 0.23, "mean_states_per_eV_per_atom_in_ranges_from_the_fermi_level": {"−1.5 to 0 eV": 0.55, "−0.3 to 0 eV": 0.36, "0 to 0.3 eV": 0.19, "0 to 1.5 eV": 0.13}, "shares_at_the_fermi_level_percent": {"O 2p": 57, "Ni 3d": 20, "Ag 4d": 13, "Pt 5d": 4, "the rest": 6}, "states_at_the_fermi_level_per_eV_per_atom_of_its_element": {"Ag 4d": 0.15, "Ni 3d": 0.24, "Pt 5d": 0.14, "O 2p": 0.25}}, "ground_state": {"method": "r²SCAN+U", "program": "our DFT code", "energy_above_hull_meV_per_atom": 44, "magnetic_order": "ferromagnetic"}, "notes_on_the_results": {"notes": ["Within 1.5 eV of the Fermi level the density of states, per eV and atom and averaged over about 0.1 eV, is highest (0.99) at the lower end of that range. Within 1.5 eV of the Fermi level it is lowest (0.000) at the upper end of that range.", "The remaining notes are on the crystal's structure and ground state.", "The electrons with a U may settle in several states, and this is the lowest that a search found in this cell.", "The crystal comes out as a metal with its U, which suits insulators: a U favours moments, and an order of charges or orbitals that would open a gap can be missed."]}, "run_times": {"this_property": ["Our DFT code, r²SCAN+U single point with density of states (15 atoms, 7×7×7 k-mesh, 14×14×14 k-mesh for the density of states, spin-polarised): 3.2 min on 16 vCPUs (AMD EPYC)."]}}